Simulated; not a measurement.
{"formula": "RbMnAuTe2", "space_group": "Cmme", "property": "band gap", "method": {"name": "HSE06, without phonons or spin–orbit coupling, but for the values that name the coupling", "program": "dft", "known_error": "In our tests on eight chalcogenides of divalent manganese, HSE06 missed the measured gap by 0.3 eV on average, and was about 1 eV too narrow in the one oxide."}, "notes": ["Whether the gap is direct is judged in the zone of the magnetic cell, which is twice as large as the crystal's primitive cell and folds its bands.", "That is with the moments along c, and is only an estimate, since a magnet's band edges may be other states in the two methods.", "The remaining notes are on the crystal's structure and ground state.", "r²SCAN+rVV10 can choose the wrong magnetic order, or give one to a crystal that really has none."], "caution": "The crystal's structure or ground state is in some doubt; see the notes after the results.", "values": {"band_gap_eV": 2.41, "gap_type": "indirect", "least_direct_gap_eV": 2.5, "band_gap_with_spin_orbit_eV": 2.29}, "structure": {"cell": {"a": 6.365, "b": 14.943, "c": 6.682}, "sites": [["Rb", "4g", 0, 0.25, 0.2778], ["Mn", "4a", 0.25, 0, 0], ["Au", "4d", 0, 0, 0.5], ["Te", "8m", 0, 0.1155, 0.7893]], "relaxed_in": "r²SCAN+rVV10", "starting_structure": "a calculated one from the Alexandria database"}, "ground_state": {"method": "r²SCAN+rVV10", "program": "dft", "energy_above_hull_meV_per_atom": 20, "band_gap_eV": 1.82, "band_gap_with_spin_orbit_eV": 1.7, "magnetic_order": "antiferromagnetic"}, "notes_on_the_results": {"notes": ["The gap with spin–orbit coupling is HSE06's, less the 0.12 eV that the coupling takes from the gap in r²SCAN+rVV10 on this structure.", "The remaining notes are on the crystal's structure and ground state.", "The ground state's band edges weren't searched for again with spin–orbit coupling, so its gap with that may be too wide."]}, "run_times": {"this_property": ["HSE06 single point with band energies (20 atoms, 12 k-points, bands at 4 k-points, spin-polarised): 51 s on 32 vCPUs (Intel Xeon)."]}}